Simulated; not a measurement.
{"formula": "YPTe", "space_group": "Pnma", "property": "Bader charges", "method": {"name": "r²SCAN, with Bader's analysis of the density", "program": "our DFT code", "known_error": "In our tests on over 100 crystals, our DFT code's and VASP's mean charges of an element differed by 0.01 e in the median, and by about 0.3 e at most, in perchlorates, where our DFT code's match a calculation with all the electrons."}, "notes": ["A Bader charge is not an oxidation state: in a salt it's usually smaller, and in an alloy it also counts how the atoms share the space.", "Our own script averages the atoms' charges, and gives any maximum of the density on a bond between two like atoms of a non-metal or metalloid to those atoms.", "Electrons between the atoms, as in an electride, count as an atom's unless the density has a maximum there.", "The values leave out spin–orbit coupling."], "caution": "The crystal's structure or ground state is in some doubt; see the notes after the results.", "values": {"mean_charges_e": {"Y": 1.8, "P": -0.69, "Te": -1.11}, "mean_basin_volumes_Å3": {"Y": 15.2, "P": 23.0, "Te": 34.5}}, "structure": {"cell": {"a": 7.472, "b": 3.945, "c": 9.866}, "sites": [["Y", "4c", 0.2349, 0.25, 0.1572], ["P", "4c", 0.0841, 0.25, 0.4637], ["Te", "4c", 0.0862, 0.25, 0.8529]], "relaxed_in": "r²SCAN", "starting_structure": "a calculated one from the Alexandria database"}, "ground_state": {"method": "r²SCAN", "program": "our DFT code", "energy_above_hull_meV_per_atom": 65, "magnetic_order": "none"}, "notes_on_the_results": {"notes": ["The remaining notes are on the crystal's structure and ground state.", "The ground state's bands, in r²SCAN, touch or overlap only slightly, and that functional can close a real gap."]}, "run_times": {"this_property": ["Our DFT code, r²SCAN single point with Bader charges (12 atoms, 320 k-points): 9 s on 16 vCPUs (AMD EPYC)."]}}